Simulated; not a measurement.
{"formula": "SrRhPdSn2", "space_group": "P4/nmm", "property": "optical response and colour of a metal", "method": {"name": "r²SCAN", "program": "dft", "known_error": "In our tests on 21 metals, its reflectance near 633 nm missed the measured one by 4 percentage points in the median, but by 19 to 28 in copper, TiN and AuAl₂, and in an earlier test by 38 in VN."}, "notes": ["The spectrum is that of independent particles, without local fields or spin–orbit coupling. The free electrons' damping isn't calculated, but taken as 0.1 eV. The transitions between bands are smeared by 0.1 eV, and their lifetimes, which would smooth peaks and dips, are left out.", "A reflectance is a flat surface's at normal incidence, and the colour is that of its mirror reflection in daylight. They and ε are means over polarisations. The film is free-standing and has that mean ε, and the sunlight is AM1.5G. The sphere is far smaller than the wavelength, and a value for a range is a mean over photon energy.", "The lowest plasmon is taken as the first energy at which ε₁ rises through zero with an ε₂ under 2, or under 5 if that zero is sharp. The strongest peak of energy loss can lie far higher. Over 8 eV ε₁ often grazes zero, so the plasmon can be many eV wide, and another zero could have counted. Its energy hasn't been tested against measurement."], "structure": {"origin_choice": 2, "cell": {"a": 4.49, "c": 11.221}, "sites": [["Sr", "2c", 0.25, 0.25, 0.2437], ["Rh", "2a", 0.75, 0.25, 0], ["Pd", "2c", 0.25, 0.25, 0.6378], ["Sn", "2b", 0.75, 0.25, 0.5], ["Sn", "2c", 0.25, 0.25, 0.8787]], "relaxed_in": "r²SCAN", "starting_structure": "a calculated one from the Open Quantum Materials Database"}, "values": {"unscreened_plasma_energy_of_free_electrons_eV": 4.32, "least_unscreened_plasma_energy_over_polarisations_eV": 3.37, "polarisation_of_plasmon_and_onset": "across c", "lowest_plasmon_eV": 12.29, "interband_onset_eV": null, "reflectance_percent": {"450 nm": 50, "550 nm": 60, "633 nm": 64, "650 nm": 64}, "permittivity_at_633_nm": {"ε1": -9.4, "ε2": 15}, "interband_ε2": {"0.5 eV": 25, "0.75 eV": 46, "1 eV": 38, "1.25 eV": 34, "1.5 eV": 24, "2 eV": 14, "3 eV": 5.8, "5 eV": 6.2}, "plasmonic_quality_−ε1/ε2_at_633_nm": 0.64, "colour_CIELAB": {"L*": 82, "a*": 2, "b*": 10, "C*": 11}, "sunlight_absorbed_by_an_opaque_piece_percent": 38, "daylight_through_a_10_nm_film_percent": 37, "width_of_hyperbolic_range_eV": 0.0, "absorption_of_a_small_sphere_in_water_um2_per_um3": {"400 to 700 nm": 29, "700 to 1350 nm": 4.9}, "mean_interband_ε2_from_800_to_2500_nm": 35}, "ground_state": {"method": "r²SCAN", "program": "dft", "energy_above_hull_meV_per_atom": 0, "magnetic_order": "none"}, "notes_on_the_results": {"notes": ["The free electrons' plasma energy is 4.32 eV (4.7 across c and 3.4 along c). The plasmon is given for light polarised across c, where the crystal conducts best. That polarisation's ε₁ first rises through zero at 3.59 eV, but with an ε₂ of 5.1 that is too damped to count as a plasmon. The lowest zero that is sharp, or has little loss, is the plasmon at 12.29 eV.", "Up to 8 eV, the mean ε₂ of the transitions between bands has local peaks of 47 at 0.8 eV and 7.8 at 4.6 eV. For light polarised across c, the ε₂ of the transitions between bands is already over 1 at 0.3 eV, the lowest energy that is looked at, so no onset is given. A clear window, in which it stays under 1 just above the plasmon, is looked for only where the plasmon lies under 5 eV.", "At 633 nm, depending on the polarisation, it reflects 66% across c and 61% along c, a contrast of 5 points.", "Between 0.5 and 5 eV, a small sphere of it in water absorbs with its most prominent peak at 3.24 eV, where its cross-section for each volume is 54 μm² per μm³ and ε is −2.2 + 5.0i for the polarisation that absorbs most. By 5 eV that cross-section has risen further, to 68. The sphere's plasmon needs ε₁ near −3.5 and a small ε₂.", "From 4.98 eV to 6.61 eV, ε₁ is negative for one polarisation and positive for another, and that is the widest of several such stretches. But to count as hyperbolic it has to be larger in size than ε₂ in both, and no such range is 0.05 eV wide. Within that stretch it comes nearest at 5.28 eV, where ε is 0.61 + 5.1i across c and −1.8 + 6.6i along c."]}, "run_times": {"this_property": ["r²SCAN single point with independent-particle optics (10 atoms, 256 k-points, 128-point k-mesh for the optics, 170 bands, k·p interpolation between the k-points): 2.2 min on 4 vCPUs (AMD EPYC)."]}}